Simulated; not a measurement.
{"formula": "VB3", "space_group": "R-3m", "property": "surface energy and work function", "of": {"face": "(1 0 -1 1)", "termination": "B, with B at 0.30 Å and B at 0.48 Å beneath it as cut"}, "method": {"name": "r²SCAN on a slab", "program": "dft", "known_error": "In our r²SCAN tests, work functions were 0.2 eV too low on average and up to 0.7 (37 faces of 16 crystals), and five elements' mean surface energies within 21% of measurement; compounds' are untested."}, "notes": ["The surface stress is rough: in our test on one face of a metal, it went from 0.8 to 1.9 N/m with the mesh and the thickness.", "The cut breaks 24.5 V–B (2.23 to 2.28 Å), 20.4 B–B (1.69 to 1.98 Å) and 16.3 V–V (2.93 Å) bonds per nm², for the two new faces together.", "The slab is bare and stoichiometric. A learned potential (PET-OMat) chose its cut and starting positions, from which r²SCAN relaxed it. A reconstruction may have been missed, and no other thickness was tried."], "caution": "The crystal's structure or ground state is in some doubt; see the notes after the results.", "values": {"surface_energy_J_per_m2": 3.32, "work_function_eV": 5.66, "tensile_surface_stress_averaged_over_directions_N_per_m": 3.5, "outer_atoms_move_out_from_slab_middle_A": {"B": -0.02}}, "structure": {"cell": {"a": 2.934, "c": 24.955}, "sites": [["V", "6c", 0, 0, 0.0603], ["B", "6c", 0, 0, 0.1461], ["B", "6c", 0, 0, 0.215], ["B", "6c", 0, 0, 0.334]], "relaxed_in": "r²SCAN", "starting_structure": "a calculated one from the Open Quantum Materials Database", "slab": {"atoms": 40, "thickness_A": 12.6, "surface_cell": {"a": 2.93, "b": 8.49, "gamma": 100.0}}}, "ground_state": {"method": "r²SCAN", "program": "dft", "energy_above_hull_meV_per_atom": 51, "magnetic_order": "none"}, "notes_on_the_results": {"notes": ["The remaining notes are on the crystal's structure and ground state.", "Another structure of this formula, one from OQMD in space group C2/m, lies 16 meV per atom below the crystal."]}, "run_times": {"this_property": ["The learned potential PET-OMat, first guess at the structure, which DFT may not use (8 atoms): 14 s on 4 vCPUs (AMD EPYC).", "The learned potential PET-OMat, screening and relaxations of candidate slabs, 3 runs (at most 112 atoms): from 46 s (1 face) to 4.9 min (13 faces) on 16 vCPUs (AMD EPYC), summing to 7.0 min.", "r²SCAN relaxation in a fixed cell, 3 runs (cell with vacuum): from 6 s (16 atoms, 169 k-points, 7 steps) to 46 s (40 atoms, 65 k-points, 6 steps) on 16 vCPUs (AMD EPYC), summing to 76 s.", "r²SCAN single point, 4 runs: from 12 s (8 atoms, 3,724 k-points) to 41 s (40 atoms, 133 k-points, cell with vacuum) on 16 vCPUs (AMD EPYC), summing to 1.8 min.", "r²SCAN single point, 2 runs: 24 s (8 atoms, 2,888 k-points) and 25 s (16 atoms, 361 k-points, cell with vacuum) on 4 vCPUs.", "Together these used 2.7 vCPU-hours.", "These runs were for 3 cuts of its faces together."]}}